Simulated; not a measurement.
{"formula": "TiCrB4", "space_group": "Immm", "property": "orbital make-up of the electronic states", "method": {"name": "r²SCAN, with Löwdin's projections of the states", "program": "our DFT code", "known_error": "In our tests on 61 crystals, our DFT code and VASP agreed within 0.05 eV on a centre and 1 point on a share nine times in ten, but another choice of orbitals often changes a share by 10 to 60% of itself, and typically moves a centre by 0.1 eV, or by 0.3 for an early metal's d and 0.7 for a metal's p."}, "notes": ["Our DFT code projects the states on free atoms' orbitals, made orthogonal by Löwdin's method, and our own script averages over energy, so counts and shares are approximate.", "A shell's centre is the mean energy of the middle 80% of its filled states, over all its element's atoms, and its marks are the means around their 10% and 90% points. Its count includes its share of the bonds, so a formally empty shell has one too.", "Energies are from the Fermi level, and states are counted down to −17 eV. A shell may have gaps between its marks, so its centre is a mean and needn't be a level. Weight in a distant band can pull a mark far out, and the centre too.", "Densities of states are of both spins, and are converged to about 5%, except beside narrow peaks and in dips. Those at the Fermi level are averaged over about 0.1 eV, so beside a steep edge they take in its tail.", "The rest of the states lies in shells that aren't named, such as most elements' outer s, or in no orbital, as between the atoms. Most metals' empty p shells aren't projected on, so their neighbours' counts and shares take in part of that weight.", "The remaining notes are on the crystal's structure and ground state.", "r²SCAN puts the magnetic metals Cr, Fe and Co too low in energy beside many of their compounds, so one that has been made can seem unstable, most of all where that element is among its competing phases.", "r²SCAN can give a metal moments that are too large, or that the real one lacks, and can choose the wrong order."], "caution": "The crystal's structure or ground state is in some doubt; see the notes after the results.", "values": {"filled_shells": {"Ti 3d": {"electrons_per_atom": 2.9, "centre_eV": -3.62, "lower_mark_eV": -8.8, "upper_mark_eV": -0.8}, "Cr 3d": {"electrons_per_atom": 5.0, "centre_eV": -2.85, "lower_mark_eV": -7.0, "upper_mark_eV": -0.6}, "B 2p": {"electrons_per_atom": 2.6, "centre_eV": -5.71, "lower_mark_eV": -10.6, "upper_mark_eV": -2.7}}, "states_at_the_fermi_level_per_eV_per_atom": 0.19, "mean_states_per_eV_per_atom_in_ranges_from_the_fermi_level": {"−1.5 to 0 eV": 0.29, "−0.3 to 0 eV": 0.21, "0 to 0.3 eV": 0.22, "0 to 1.5 eV": 0.39}, "shares_at_the_fermi_level_percent": {"Cr 3d": 49, "Ti 3d": 30, "B 2p": 18, "the rest": 2}, "states_at_the_fermi_level_per_eV_per_atom_of_its_element": {"Ti 3d": 0.35, "Cr 3d": 0.56, "B 2p": 0.053}}, "structure": {"cell": {"a": 3.019, "b": 5.169, "c": 6.281}, "sites": [["Ti", "2a", 0, 0, 0], ["Cr", "2c", 0.5, 0.5, 0], ["B", "8l", 0, 0.333, 0.2497]], "relaxed_in": "r²SCAN", "starting_structure": "a calculated one from the Open Quantum Materials Database"}, "ground_state": {"method": "r²SCAN", "program": "our DFT code", "energy_above_hull_meV_per_atom": 23, "magnetic_order": "ferromagnetic"}, "notes_on_the_results": {"notes": ["Within 1.5 eV of the Fermi level the density of states, per eV and atom and averaged over about 0.1 eV, is highest (0.53) at the upper end of that range. Within 1.5 eV of the Fermi level it is lowest (0.19) at −0.05 eV.", "The remaining notes are on the crystal's structure and ground state.", "Another structure of this formula, one from the Materials Project in space group P6/mmm, lies 9 meV per atom below the crystal."]}, "run_times": {"this_property": ["Our DFT code, r²SCAN single point with density of states (6 atoms, 14×14×14 k-mesh, 25×25×25 k-mesh for the density of states, spin-polarised): 51 s on 16 vCPUs (AMD EPYC)."]}}